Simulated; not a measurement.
{"formula": "Ba2LuO4", "space_group": "I4/mmm", "property": "surface energy and work function", "of": {"face": "(1 0 1)", "termination": "half a plane of O, with Ba at 0.59 Å beneath it as cut"}, "method": {"name": "r²SCAN on a slab", "program": "dft", "known_error": "In our r²SCAN tests on four faces of Fe and Ni, work functions were 0.25 to 1.0 eV too low, and Fe's mean surface energy matched measurement; other magnets' are untested."}, "notes": ["Those differ slightly, which adds to the error of any difference between the runs, and can by itself fail a check.", "The slab was started in the crystal's magnetic order, and no other was tried at the face.", "The surface stress is rough: in our test on one face of a metal, it went from 0.8 to 1.9 N/m with the mesh and the thickness.", "The cut leaves half of one plane on each side, and a face that ends in a whole plane can have very different values.", "The cut breaks 26.6 Ba–O (2.88 to 3.04 Å) and 3.3 Lu–O (2.14 Å) bonds per nm², for the two new faces together.", "The slab is bare and stoichiometric. A learned potential (PET-OMat) chose its cut and starting positions, from which r²SCAN relaxed it. A reconstruction may have been missed, and no other thickness was tried.", "The remaining notes are on the crystal's structure and ground state.", "r²SCAN can give a metal moments that are too large, or that the real one lacks, and can choose the wrong order."], "caution": "The crystal's structure or ground state is in some doubt; see the notes after the results.", "structure": {"cell": {"a": 4.283, "c": 13.367}, "sites": [["Ba", "4e", 0, 0, 0.356], ["Lu", "2a", 0, 0, 0], ["O", "4c", 0, 0.5, 0], ["O", "4e", 0, 0, 0.1633]], "relaxed_in": "r²SCAN", "starting_structure": "a calculated one from the Alexandria database", "slab": {"atoms": 42, "thickness_A": 12.2, "surface_cell": {"a": 4.28, "b": 14.04, "gamma": 90.0}}}, "values": {"surface_energy_J_per_m2": 0.81, "work_function_eV": 3.65, "tensile_surface_stress_averaged_over_directions_N_per_m": -0.3, "outer_atoms_move_out_from_slab_middle_A": {"O": -0.23}}, "ground_state": {"method": "r²SCAN", "program": "dft", "energy_above_hull_meV_per_atom": 48, "magnetic_order": "ferromagnetic"}, "notes_on_the_results": {"notes": ["Another cut of this face gives 0.85 J/m², as the mean of its two sides.", "The remaining notes are on the crystal's structure and ground state.", "The crystal's carriers and moments are those of holes in its anions' p bands. A functional without exact exchange spreads such holes too far, and so can a hybrid on the same symmetric structure. A real crystal would probably trap them, on single anions or in bonds between two, and not be a magnetic metal."]}, "run_times": {"this_property": ["The learned potential PET-OMat, first guess at the structure, which DFT may not use (7 atoms): 10 s on 4 vCPUs (AMD EPYC).", "The learned potential PET-OMat, screening and relaxations of candidate slabs, 3 runs (at most 96 atoms): from 29 s (1 face) to 4.7 min (13 faces) on 16 vCPUs, summing to 6.1 min.", "r²SCAN relaxation in a fixed cell, 3 runs (spin-polarised, cell with vacuum): from 92 s (42 atoms, 27 k-points, 6 steps) to 2.3 min (28 atoms, 45 k-points, 6 steps) on 16 vCPUs (AMD EPYC), summing to 5.5 min.", "r²SCAN single point, 5 runs (spin-polarised): from 57 s (14 atoms, 832 k-points) to 2.9 min (28 atoms, 91 k-points, cell with vacuum) on 16 vCPUs (AMD EPYC), summing to 9.8 min.", "r²SCAN single point, 2 runs (14 atoms, spin-polarised): 1.8 min (882 k-points) and 1.9 min (910 k-points) on 16 vCPUs.", "r²SCAN relaxation in a fixed cell (56 atoms, 20 k-points, spin-polarised, cell with vacuum, 11 steps): 5.4 min on 16 vCPUs (Intel Xeon Platinum 8488C).", "r²SCAN single point (56 atoms, 42 k-points, spin-polarised, cell with vacuum): 20 min on 16 vCPUs (AMD EPYC).", "Together these used 13 vCPU-hours.", "These runs were for 4 cuts of its faces together."]}}